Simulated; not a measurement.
{"series": "X–H + NH₃ → X–NH₂ + H₂ (X is the site's own atom), at the dangling bond that H106 leaves in a stack of SiO₂ on Si(001) (model 3), and in stacks of the same bonding, by the channel's share of Ge", "what_changes": "the channel's share of Ge", "about": "These values are gathered from the members' own records, and the series may have further members that aren't given here. A pair of members is compared in the methods that have both. The methods disagree on it if two put it in opposite orders, each by more than any stated margin, and it's otherwise too close to tell if one is within that margin. Signs are counted likewise. A percentage is null where the mean size is within the margin. Agreement between methods doesn't show that they're right.", "quantities": [{"quantity": "the barrier from the start, in eV", "methods_and_checks": [{"for": ["0%: a dangling bond on Si, backed by three Si (a centre of the Pb family), with Si"], "about": "Plane-wave PAW DFT, with waves that fade out about a cutoff of 510 eV and end at 561, the one k-point (¼, ¼, ¼) and 0.01 eV of Gaussian smearing. A learned potential proposed each route, and r²SCAN and HSE06 each relaxed its ends and its elastic band, unless a member's note says otherwise. The other hybrids are single points on HSE06's path, and the other functionals on r²SCAN's. Each member has its own lowest route, so the partner atoms can differ, as well as what the series changes. A route has a start and an end. Each is this route's own local minimum, with the reactants or the products side by side, and their lowest form can lie well under it. Against 10 measured activation energies of H₂'s reaction with dangling bonds and of the H's loss, with zero-point terms, HSE06 was 0.35 eV off on average (16% of their size). That missed our marks, but beat predicting no change between like cases. The others' mean misses were: HISS 0.36 eV (17%), r²SCAN 0.39 eV (18%). At the Si and Ge of a channel, its barriers counted from H₂ in the gas were on average 0.33 eV too low (21%), and its energies to free an H atom 0.48 eV too high (18%). Some of the measured barriers count from H₂ dissolved in the oxide, which could move that first error by 0.1 eV (6%) either way. Those are all in Si, SiGe, SiC or SiO₂, and no other material's, passivant's or step's energy was checked. On SiO₂ on Si(001) (model 3): The disorder of so small a cell leaves a built-in field of about 0.5 V/nm in the film, in HSE06, which shifts its levels with depth."}, {"for": ["25%: a dangling bond on Si, backed by two Si and one Ge (a centre of the Pb family), with Si₀.₇₅Ge₀.₂₅"], "about": "Plane-wave PAW DFT, with waves that fade out about a cutoff of 510 eV and end at 561, the one k-point (¼, ¼, ¼) and 0.01 eV of Gaussian smearing. A learned potential proposed each route, and r²SCAN and HSE06 each relaxed its ends and its elastic band, unless a member's note says otherwise. The other hybrids are single points on HSE06's path, and the other functionals on r²SCAN's. Each member has its own lowest route, so the partner atoms can differ, as well as what the series changes. A route has a start and an end. Each is this route's own local minimum, with the reactants or the products side by side, and their lowest form can lie well under it. Against 10 measured activation energies of H₂'s reaction with dangling bonds and of the H's loss, with zero-point terms, HSE06 was 0.35 eV off on average (16% of their size). That missed our marks, but beat predicting no change between like cases. The others' mean misses were: HISS 0.36 eV (17%), r²SCAN 0.39 eV (18%). At the Si and Ge of a channel, its barriers counted from H₂ in the gas were on average 0.33 eV too low (21%), and its energies to free an H atom 0.48 eV too high (18%). Some of the measured barriers count from H₂ dissolved in the oxide, which could move that first error by 0.1 eV (6%) either way. Those are all in Si, SiGe, SiC or SiO₂, and no other material's, passivant's or step's energy was checked. On SiO₂ on strained Si₀.₇₅Ge₀.₂₅(001): The disorder of so small a cell leaves a built-in field of about 0.5 V/nm in the film, in HSE06, which shifts its levels with depth. The alloy's order has two planes of pure Si and two of half Ge in turn, which a trend with depth will follow. The three planes beside interface 2 have no Ge."}], "members": [{"member": "0%: a dangling bond on Si, backed by three Si (a centre of the Pb family), with Si", "HSE06": 1.3, "HISS": 1.45, "r²SCAN": 1.34, "r²SCAN+rVV10": 1.33, "RPBE": 1.2}, {"member": "25%: a dangling bond on Si, backed by two Si and one Ge (a centre of the Pb family), with Si₀.₇₅Ge₀.₂₅", "HSE06": 1.39, "HISS": 1.54, "r²SCAN": 1.44, "r²SCAN+rVV10": 1.42, "RPBE": 1.29}], "agreement": {"margin": 0.05, "all methods": {"on_each_member's_sign": {"agree": 2, "disagree": 0}, "on_each_pair's_order": {"agree": 1, "disagree": 0}}, "HISS against HSE06": {"on_each_member's_sign": {"agree": 2, "disagree": 0}, "on_each_pair's_order": {"agree": 1, "disagree": 0}, "mean_difference": 0.15, "mean_absolute_difference_as_percent_of_the_mean_size": 11.2, "mean_absolute_difference_in_changes_between_members_as_percent_of_their_mean_size": 0.0}, "r²SCAN against HSE06": {"on_each_member's_sign": {"agree": 2, "disagree": 0}, "on_each_pair's_order": {"agree": 1, "disagree": 0}, "mean_difference": 0.045, "mean_absolute_difference_as_percent_of_the_mean_size": 3.3, "mean_absolute_difference_in_changes_between_members_as_percent_of_their_mean_size": 11.1}, "r²SCAN+rVV10 against HSE06": {"on_each_member's_sign": {"agree": 2, "disagree": 0}, "on_each_pair's_order": {"agree": 1, "disagree": 0}, "mean_difference": 0.03, "mean_absolute_difference_as_percent_of_the_mean_size": 2.2, "mean_absolute_difference_in_changes_between_members_as_percent_of_their_mean_size": 0.0}, "RPBE against HSE06": {"on_each_member's_sign": {"agree": 2, "disagree": 0}, "on_each_pair's_order": {"agree": 1, "disagree": 0}, "mean_difference": -0.1, "mean_absolute_difference_as_percent_of_the_mean_size": 7.4, "mean_absolute_difference_in_changes_between_members_as_percent_of_their_mean_size": 0.0}}}, {"quantity": "the reverse barrier, in eV", "methods_and_checks": [{"for": ["0%: a dangling bond on Si, backed by three Si (a centre of the Pb family), with Si"], "about": "Plane-wave PAW DFT, with waves that fade out about a cutoff of 510 eV and end at 561, the one k-point (¼, ¼, ¼) and 0.01 eV of Gaussian smearing. A learned potential proposed each route, and r²SCAN and HSE06 each relaxed its ends and its elastic band, unless a member's note says otherwise. The other hybrids are single points on HSE06's path, and the other functionals on r²SCAN's. Each member has its own lowest route, so the partner atoms can differ, as well as what the series changes. A route has a start and an end. Each is this route's own local minimum, with the reactants or the products side by side, and their lowest form can lie well under it. Against 10 measured activation energies of H₂'s reaction with dangling bonds and of the H's loss, with zero-point terms, HSE06 was 0.35 eV off on average (16% of their size). That missed our marks, but beat predicting no change between like cases. The others' mean misses were: HISS 0.36 eV (17%), r²SCAN 0.39 eV (18%). At the Si and Ge of a channel, its barriers counted from H₂ in the gas were on average 0.33 eV too low (21%), and its energies to free an H atom 0.48 eV too high (18%). Some of the measured barriers count from H₂ dissolved in the oxide, which could move that first error by 0.1 eV (6%) either way. Those are all in Si, SiGe, SiC or SiO₂, and no other material's, passivant's or step's energy was checked. On SiO₂ on Si(001) (model 3): The disorder of so small a cell leaves a built-in field of about 0.5 V/nm in the film, in HSE06, which shifts its levels with depth."}, {"for": ["25%: a dangling bond on Si, backed by two Si and one Ge (a centre of the Pb family), with Si₀.₇₅Ge₀.₂₅"], "about": "Plane-wave PAW DFT, with waves that fade out about a cutoff of 510 eV and end at 561, the one k-point (¼, ¼, ¼) and 0.01 eV of Gaussian smearing. A learned potential proposed each route, and r²SCAN and HSE06 each relaxed its ends and its elastic band, unless a member's note says otherwise. The other hybrids are single points on HSE06's path, and the other functionals on r²SCAN's. Each member has its own lowest route, so the partner atoms can differ, as well as what the series changes. A route has a start and an end. Each is this route's own local minimum, with the reactants or the products side by side, and their lowest form can lie well under it. Against 10 measured activation energies of H₂'s reaction with dangling bonds and of the H's loss, with zero-point terms, HSE06 was 0.35 eV off on average (16% of their size). That missed our marks, but beat predicting no change between like cases. The others' mean misses were: HISS 0.36 eV (17%), r²SCAN 0.39 eV (18%). At the Si and Ge of a channel, its barriers counted from H₂ in the gas were on average 0.33 eV too low (21%), and its energies to free an H atom 0.48 eV too high (18%). Some of the measured barriers count from H₂ dissolved in the oxide, which could move that first error by 0.1 eV (6%) either way. Those are all in Si, SiGe, SiC or SiO₂, and no other material's, passivant's or step's energy was checked. On SiO₂ on strained Si₀.₇₅Ge₀.₂₅(001): The disorder of so small a cell leaves a built-in field of about 0.5 V/nm in the film, in HSE06, which shifts its levels with depth. The alloy's order has two planes of pure Si and two of half Ge in turn, which a trend with depth will follow. The three planes beside interface 2 have no Ge."}], "members": [{"member": "0%: a dangling bond on Si, backed by three Si (a centre of the Pb family), with Si", "HSE06": 1.06, "HISS": 1.23, "r²SCAN": 1.15, "r²SCAN+rVV10": 1.14, "RPBE": 0.99}, {"member": "25%: a dangling bond on Si, backed by two Si and one Ge (a centre of the Pb family), with Si₀.₇₅Ge₀.₂₅", "HSE06": 1.22, "HISS": 1.4, "r²SCAN": 1.3, "r²SCAN+rVV10": 1.27, "RPBE": 1.14}], "agreement": {"margin": 0.05, "all methods": {"on_each_member's_sign": {"agree": 2, "disagree": 0}, "on_each_pair's_order": {"agree": 1, "disagree": 0}}, "HISS against HSE06": {"on_each_member's_sign": {"agree": 2, "disagree": 0}, "on_each_pair's_order": {"agree": 1, "disagree": 0}, "mean_difference": 0.175, "mean_absolute_difference_as_percent_of_the_mean_size": 15.4, "mean_absolute_difference_in_changes_between_members_as_percent_of_their_mean_size": 6.3}, "r²SCAN against HSE06": {"on_each_member's_sign": {"agree": 2, "disagree": 0}, "on_each_pair's_order": {"agree": 1, "disagree": 0}, "mean_difference": 0.085, "mean_absolute_difference_as_percent_of_the_mean_size": 7.5, "mean_absolute_difference_in_changes_between_members_as_percent_of_their_mean_size": 6.2}, "r²SCAN+rVV10 against HSE06": {"on_each_member's_sign": {"agree": 2, "disagree": 0}, "on_each_pair's_order": {"agree": 1, "disagree": 0}, "mean_difference": 0.065, "mean_absolute_difference_as_percent_of_the_mean_size": 5.7, "mean_absolute_difference_in_changes_between_members_as_percent_of_their_mean_size": 18.7}, "RPBE against HSE06": {"on_each_member's_sign": {"agree": 2, "disagree": 0}, "on_each_pair's_order": {"agree": 1, "disagree": 0}, "mean_difference": -0.075, "mean_absolute_difference_as_percent_of_the_mean_size": 6.6, "mean_absolute_difference_in_changes_between_members_as_percent_of_their_mean_size": 6.3}}}, {"quantity": "the reaction energy, in eV", "methods_and_checks": [{"for": ["0%: a dangling bond on Si, backed by three Si (a centre of the Pb family), with Si"], "about": "Plane-wave PAW DFT, with waves that fade out about a cutoff of 510 eV and end at 561, the one k-point (¼, ¼, ¼) and 0.01 eV of Gaussian smearing. A learned potential proposed each route, and r²SCAN and HSE06 each relaxed its ends and its elastic band, unless a member's note says otherwise. The other hybrids are single points on HSE06's path, and the other functionals on r²SCAN's. Each member has its own lowest route, so the partner atoms can differ, as well as what the series changes. A route has a start and an end. Each is this route's own local minimum, with the reactants or the products side by side, and their lowest form can lie well under it. Against 10 measured activation energies of H₂'s reaction with dangling bonds and of the H's loss, with zero-point terms, HSE06 was 0.35 eV off on average (16% of their size). That missed our marks, but beat predicting no change between like cases. The others' mean misses were: HISS 0.36 eV (17%), r²SCAN 0.39 eV (18%). At the Si and Ge of a channel, its barriers counted from H₂ in the gas were on average 0.33 eV too low (21%), and its energies to free an H atom 0.48 eV too high (18%). Some of the measured barriers count from H₂ dissolved in the oxide, which could move that first error by 0.1 eV (6%) either way. Those are all in Si, SiGe, SiC or SiO₂, and no other material's, passivant's or step's energy was checked. On SiO₂ on Si(001) (model 3): The disorder of so small a cell leaves a built-in field of about 0.5 V/nm in the film, in HSE06, which shifts its levels with depth."}, {"for": ["25%: a dangling bond on Si, backed by two Si and one Ge (a centre of the Pb family), with Si₀.₇₅Ge₀.₂₅"], "about": "Plane-wave PAW DFT, with waves that fade out about a cutoff of 510 eV and end at 561, the one k-point (¼, ¼, ¼) and 0.01 eV of Gaussian smearing. A learned potential proposed each route, and r²SCAN and HSE06 each relaxed its ends and its elastic band, unless a member's note says otherwise. The other hybrids are single points on HSE06's path, and the other functionals on r²SCAN's. Each member has its own lowest route, so the partner atoms can differ, as well as what the series changes. A route has a start and an end. Each is this route's own local minimum, with the reactants or the products side by side, and their lowest form can lie well under it. Against 10 measured activation energies of H₂'s reaction with dangling bonds and of the H's loss, with zero-point terms, HSE06 was 0.35 eV off on average (16% of their size). That missed our marks, but beat predicting no change between like cases. The others' mean misses were: HISS 0.36 eV (17%), r²SCAN 0.39 eV (18%). At the Si and Ge of a channel, its barriers counted from H₂ in the gas were on average 0.33 eV too low (21%), and its energies to free an H atom 0.48 eV too high (18%). Some of the measured barriers count from H₂ dissolved in the oxide, which could move that first error by 0.1 eV (6%) either way. Those are all in Si, SiGe, SiC or SiO₂, and no other material's, passivant's or step's energy was checked. On SiO₂ on strained Si₀.₇₅Ge₀.₂₅(001): The disorder of so small a cell leaves a built-in field of about 0.5 V/nm in the film, in HSE06, which shifts its levels with depth. The alloy's order has two planes of pure Si and two of half Ge in turn, which a trend with depth will follow. The three planes beside interface 2 have no Ge."}], "members": [{"member": "0%: a dangling bond on Si, backed by three Si (a centre of the Pb family), with Si", "HSE06": 0.24, "HISS": 0.22, "r²SCAN": 0.19, "r²SCAN+rVV10": 0.19, "RPBE": 0.21}, {"member": "25%: a dangling bond on Si, backed by two Si and one Ge (a centre of the Pb family), with Si₀.₇₅Ge₀.₂₅", "HSE06": 0.17, "HISS": 0.14, "r²SCAN": 0.14, "r²SCAN+rVV10": 0.14, "RPBE": 0.15}], "agreement": {"margin": 0.05, "all methods": {"on_each_member's_sign": {"agree": 2, "disagree": 0}, "on_each_pair's_order": {"agree": 0, "disagree": 0, "too_close_to_tell": 1}}, "HISS against HSE06": {"on_each_member's_sign": {"agree": 2, "disagree": 0}, "on_each_pair's_order": {"agree": 1, "disagree": 0}, "mean_difference": -0.025, "mean_absolute_difference_as_percent_of_the_mean_size": 12.2, "mean_absolute_difference_in_changes_between_members_as_percent_of_their_mean_size": 14.3}, "r²SCAN against HSE06": {"on_each_member's_sign": {"agree": 2, "disagree": 0}, "on_each_pair's_order": {"agree": 0, "disagree": 0, "too_close_to_tell": 1}, "mean_difference": -0.04, "mean_absolute_difference_as_percent_of_the_mean_size": 19.5, "mean_absolute_difference_in_changes_between_members_as_percent_of_their_mean_size": 28.6}, "r²SCAN+rVV10 against HSE06": {"on_each_member's_sign": {"agree": 2, "disagree": 0}, "on_each_pair's_order": {"agree": 0, "disagree": 0, "too_close_to_tell": 1}, "mean_difference": -0.04, "mean_absolute_difference_as_percent_of_the_mean_size": 19.5, "mean_absolute_difference_in_changes_between_members_as_percent_of_their_mean_size": 28.6}, "RPBE against HSE06": {"on_each_member's_sign": {"agree": 2, "disagree": 0}, "on_each_pair's_order": {"agree": 1, "disagree": 0}, "mean_difference": -0.025, "mean_absolute_difference_as_percent_of_the_mean_size": 12.2, "mean_absolute_difference_in_changes_between_members_as_percent_of_their_mean_size": 14.3}}}, {"quantity": "the top's height over the separated reactants, with the site neutral, any molecule in the gas and any carrier at the band edge of the material that each member names, in eV", "methods_and_checks": [{"for": ["0%: a dangling bond on Si, backed by three Si (a centre of the Pb family), with Si"], "about": "Plane-wave PAW DFT, with waves that fade out about a cutoff of 510 eV and end at 561, the one k-point (¼, ¼, ¼) and 0.01 eV of Gaussian smearing. A learned potential proposed each route, and r²SCAN and HSE06 each relaxed its ends and its elastic band, unless a member's note says otherwise. The other hybrids are single points on HSE06's path, and the other functionals on r²SCAN's. Each member has its own lowest route, so the partner atoms can differ, as well as what the series changes. A route has a start and an end. Each is this route's own local minimum, with the reactants or the products side by side, and their lowest form can lie well under it. Against 10 measured activation energies of H₂'s reaction with dangling bonds and of the H's loss, with zero-point terms, HSE06 was 0.35 eV off on average (16% of their size). That missed our marks, but beat predicting no change between like cases. The others' mean misses were: HISS 0.36 eV (17%), r²SCAN 0.39 eV (18%). At the Si and Ge of a channel, its barriers counted from H₂ in the gas were on average 0.33 eV too low (21%), and its energies to free an H atom 0.48 eV too high (18%). Some of the measured barriers count from H₂ dissolved in the oxide, which could move that first error by 0.1 eV (6%) either way. Those are all in Si, SiGe, SiC or SiO₂, and no other material's, passivant's or step's energy was checked. On SiO₂ on Si(001) (model 3): The disorder of so small a cell leaves a built-in field of about 0.5 V/nm in the film, in HSE06, which shifts its levels with depth."}, {"for": ["25%: a dangling bond on Si, backed by two Si and one Ge (a centre of the Pb family), with Si₀.₇₅Ge₀.₂₅"], "about": "Plane-wave PAW DFT, with waves that fade out about a cutoff of 510 eV and end at 561, the one k-point (¼, ¼, ¼) and 0.01 eV of Gaussian smearing. A learned potential proposed each route, and r²SCAN and HSE06 each relaxed its ends and its elastic band, unless a member's note says otherwise. The other hybrids are single points on HSE06's path, and the other functionals on r²SCAN's. Each member has its own lowest route, so the partner atoms can differ, as well as what the series changes. A route has a start and an end. Each is this route's own local minimum, with the reactants or the products side by side, and their lowest form can lie well under it. Against 10 measured activation energies of H₂'s reaction with dangling bonds and of the H's loss, with zero-point terms, HSE06 was 0.35 eV off on average (16% of their size). That missed our marks, but beat predicting no change between like cases. The others' mean misses were: HISS 0.36 eV (17%), r²SCAN 0.39 eV (18%). At the Si and Ge of a channel, its barriers counted from H₂ in the gas were on average 0.33 eV too low (21%), and its energies to free an H atom 0.48 eV too high (18%). Some of the measured barriers count from H₂ dissolved in the oxide, which could move that first error by 0.1 eV (6%) either way. Those are all in Si, SiGe, SiC or SiO₂, and no other material's, passivant's or step's energy was checked. On SiO₂ on strained Si₀.₇₅Ge₀.₂₅(001): The disorder of so small a cell leaves a built-in field of about 0.5 V/nm in the film, in HSE06, which shifts its levels with depth. The alloy's order has two planes of pure Si and two of half Ge in turn, which a trend with depth will follow. The three planes beside interface 2 have no Ge."}], "members": [{"member": "0%: a dangling bond on Si, backed by three Si (a centre of the Pb family), with Si", "HSE06": 1.5, "HISS": 1.58, "r²SCAN": 1.29, "r²SCAN+rVV10": 1.03, "RPBE": 1.88}, {"member": "25%: a dangling bond on Si, backed by two Si and one Ge (a centre of the Pb family), with Si₀.₇₅Ge₀.₂₅", "HSE06": 1.57, "HISS": 1.66, "r²SCAN": 1.38, "r²SCAN+rVV10": 1.11, "RPBE": 1.96}], "agreement": {"margin": 0.05, "all methods": {"on_each_member's_sign": {"agree": 2, "disagree": 0}, "on_each_pair's_order": {"agree": 1, "disagree": 0}}, "HISS against HSE06": {"on_each_member's_sign": {"agree": 2, "disagree": 0}, "on_each_pair's_order": {"agree": 1, "disagree": 0}, "mean_difference": 0.085, "mean_absolute_difference_as_percent_of_the_mean_size": 5.5, "mean_absolute_difference_in_changes_between_members_as_percent_of_their_mean_size": 14.3}, "r²SCAN against HSE06": {"on_each_member's_sign": {"agree": 2, "disagree": 0}, "on_each_pair's_order": {"agree": 1, "disagree": 0}, "mean_difference": -0.2, "mean_absolute_difference_as_percent_of_the_mean_size": 13.0, "mean_absolute_difference_in_changes_between_members_as_percent_of_their_mean_size": 28.6}, "r²SCAN+rVV10 against HSE06": {"on_each_member's_sign": {"agree": 2, "disagree": 0}, "on_each_pair's_order": {"agree": 1, "disagree": 0}, "mean_difference": -0.465, "mean_absolute_difference_as_percent_of_the_mean_size": 30.3, "mean_absolute_difference_in_changes_between_members_as_percent_of_their_mean_size": 14.3}, "RPBE against HSE06": {"on_each_member's_sign": {"agree": 2, "disagree": 0}, "on_each_pair's_order": {"agree": 1, "disagree": 0}, "mean_difference": 0.385, "mean_absolute_difference_as_percent_of_the_mean_size": 25.1, "mean_absolute_difference_in_changes_between_members_as_percent_of_their_mean_size": 14.3}}}]}